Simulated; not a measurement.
{"formula": "SiC", "space_group": "P6_3mc", "property": "a dopant's or impurity's charge states, levels and formation energy", "of": {"defect": "Be on Si's site", "site": ["Si", "2b", "1/3", "2/3", 0.2501]}, "series": ["Guests on Si's site in SiC (P6_3mc)", "Be on Si's site in different crystals"], "results": {"r²SCAN": {"method": {"name": "r²SCAN supercell at one k-point, searched from several starting structures in PBEsol, corrected for its size, and set against HSE06's band edges, with the energies of the states that are stable or nearly so from a larger supercell of 184 atoms", "program": "VASP 6.6.1 for the supercells and the alignment of the band edges, and our DFT code for the host's permittivities, gap in HSE06 and competing phases, with our own scripts for the search, the relaxations and the size correction", "known_error": "As it's run here, against 16 measured levels of s and p elements on a site (12 in Si or Ge), this method was 0.09 eV off on average, or 7% of the gap (34% at worst), where guessing mid-gap is 31% off. That passed our mark. It gave no value for 2 more. The tests of the method as it's run here weren't blind: the calculation, and our rules for which values count, were refined after results on those cases had been seen, though nothing was fitted to them. Localised holes have come out as much as 0.8 eV too deep, which for Zn in Ga₂O₃ was 108% of the measured depth. Formation energies were checked only for 8 interstitial 3d metals in Si, and were 0.43 eV (16%) from measured ones on average, and mostly too low.", "formation_energies": "They are VASP's, all lowered by 0.02 eV, which is our DFT code's difference from it on single points at a charge of −2, each with its own elements. That is because VASP's PAW files here are lighter."}, "values": {"host_band_gap_in_HSE06_eV": 3.14, "stable_charges": [0, -1, -2], "further_charges_may_be_stable": true, "transition_levels": [{"charges": "0/-1", "above_valence_band_eV": null, "below_conduction_band_eV": null}, {"charges": "-1/-2", "rests_on": "the carrier's orbital in the distorted cell without it, which avoids self-interaction", "above_valence_band_eV": 1.24, "below_conduction_band_eV": 1.9, "kind": "hole localised at the defect"}], "formation_energy_with_fermi_level_at_valence_band_top_eV": {"0": null, "-1": 4.5, "-2": 5.74}, "formation_energy_with_fermi_level_in_mid_gap_eV": 2.6, "growth_for_these_energies": {"favours_the_defect": "most", "chemical_potentials_from_elements_at_0_K_eV": {"Be": -0.43, "Si": -0.59}, "in_equilibrium_with": ["elemental C", "solid Be₂C from the Materials Project"]}, "unpaired_electrons": {"-1": 1, "-2": 0}}, "bader_charges": {"method": "Bader's partition of r²SCAN's density in our DFT code, on VASP's structures and spins, in units of e. They are usually much smaller than formal charges.", "by_the_cell's_charge": {"−2": {"guest": 1.67, "atom_that_it_replaces": 2.88, "nearest_neighbours": [{"element": "C", "count": 4, "mean_charge": -2.91, "in_the_perfect_crystal": -2.89}]}}}, "second_code": {"method": "Our DFT code repeated the stable states in r²SCAN as single points on VASP's structures and spins, with its own PAW files and its own energies of the elements. It then searched each for a lower electronic state, with the spin free and the atoms held. The structures, the band edges, any change in a larger supercell and any hydrogen-like estimate are taken from the first calculation, so those aren't checked. For a localised carrier only the closed shell at its structure was repeated, since its energy is taken from that.", "levels_above_valence_band": {"(−1/−2)": {"VASP_eV": 1.24, "dft_eV": 1.22, "difference_as_percent_of_the_gap": -0.5}}, "formation_energy_from_the_elements_in_mid_gap": {"VASP_eV": 2.78, "dft_eV": 2.76, "difference_as_percent": -0.6}, "search_by_charge": {"−2": "It found no state more than 0.05 eV lower."}}}, "HSE06": {"method": {"name": "HSE06 supercell at one k-point, with the atoms relaxed from where r²SCAN left them after a search in PBEsol, and from its own state with a further hole, and corrected for its size, with r²SCAN's changes of energy in a larger supercell of 184 atoms", "program": "Our DFT code, after the semilocal runs in VASP 6.6.1, with our own scripts for the search, the relaxations and the size correction", "known_error": "As it's run here, against 18 measured levels of s and p elements on a site (13 in Si or Ge), this method was 0.08 eV off on average, or 9% of the gap (36% at worst), and mostly too high, where guessing mid-gap is 32% off. That passed our mark. The tests of the method as it's run here weren't blind: the calculation, and our rules for which values count, were refined after results on those cases had been seen, though nothing was fitted to them. It usually binds a localised hole less deeply than the study in r²SCAN does."}, "values": {"host_band_gap_eV": 3.14, "stable_charges": [0, -1, -2], "further_charges_may_be_stable": true, "transition_levels": [{"charges": "0/-1", "above_valence_band_eV": 0.36, "below_conduction_band_eV": 2.78, "doubt": "Its hole may be widely spread, which in so small a cell makes it too deep"}, {"charges": "-1/-2", "above_valence_band_eV": 1.13, "below_conduction_band_eV": 2.01}], "capture_of_a_carrier": {"charge_before": -1, "captures": "electron", "zero_phonon_line_eV": 2.01, "relaxation_energy_eV": 0.67, "mean_phonon_energy_meV": 71, "huang_rhys_factor": 9.4, "classical_barrier_to_nonradiative_capture_eV": 0.67, "emission_peak_if_radiative_eV": 1.34, "emission_width_at_300_K_eV": 0.55}}}, "DD-RSH-CAM": {"method": {"name": "DD-RSH-CAM supercell at one k-point, with the atoms relaxed from where r²SCAN left them after a search in PBEsol, and corrected for its size, with r²SCAN's changes of energy in a larger supercell of 184 atoms", "program": "Our DFT code, after the semilocal runs in VASP 6.6.1, with our own scripts for the search, the relaxations and the size correction", "known_error": "As it's run here, against 16 measured levels of s and p elements on a site (13 in Si or Ge), this method was 0.10 eV off on average, or 10% of the gap (42% at worst), and mostly too high, where guessing mid-gap is 31% off. That passed our mark. It gave no value for 2 more. The tests of the method as it's run here weren't blind: the calculation, and our rules for which values count, were refined after results on those cases had been seen, though nothing was fitted to them. Localised holes have come out over 1 eV too deep, which for Li in MgO is over 150% of the measured depth."}, "values": {"stable_charges": null, "transition_levels": null}}}, "agreement": "The functionals r²SCAN and HSE06 agree that this defect can turn negative (an acceptor level), and that it is stable at a charge of 0, −1 and −2. A level counts here however deep it is, and needn't dope the crystal. Further charges may be stable in each. The defect has no settled list of charges in DD-RSH-CAM. The one level that can be compared is (−1/−2): r²SCAN and HSE06 put it 39% and 36% of the way up their gaps, and differ by 3% of the gap. Levels that aren't settled in r²SCAN and DD-RSH-CAM are left out of this comparison, and may differ more. These results aren't independent: the hybrids start from r²SCAN's structures and spins, from each other's, or from their own with a further hole, and try no other charge, and r²SCAN takes HSE06's band edges. At a charge of 0 the two hybrids ended in different structures. Each tried the other's only where its notes say so, and no value of r²SCAN's comes from either. At a charge of 0 their spins differ, with a net moment of 2 μB in HSE06 and 0 μB in DD-RSH-CAM.", "formation_energy_from_the_elements_in_mid_gap": {"about": "The guest comes from its element at 0 K, and any atom that it replaces returns to its own, so no compound limits their chemical potentials. The Fermi level is in the middle of HSE06's gap, and each method has its own lowest charge there. The elements have r²SCAN's structures and magnetic orders in each method, but for weak moments and moves worth under 0.05 eV, and any change that r²SCAN found in a larger supercell is added in each, unless the notes on HSE06 say otherwise. Unless it's noted otherwise, the r²SCAN and rev-vdW-DF2 values are VASP's, shifted by our DFT code's difference from it on single points in r²SCAN. The HSE06 value comes from the same code and supercells as its levels, with no dispersion forces. The rev-vdW-DF2 value comes from single points in VASP on r²SCAN's structures and spins, at each charge within 0.5 eV of the lowest in r²SCAN. HSE06's and rev-vdW-DF2's formation energies haven't been checked against measurements.", "r²SCAN": {"program": "VASP, shifted towards our DFT code", "charge": -2, "energy_eV": 2.76}, "HSE06": {"program": "our DFT code", "charge": -2, "energy_eV": 2.75, "by_charge_with_fermi_level_at_valence_band_top_eV": {"0": 4.4, "−1": 4.76, "−2": 5.89}}, "rev-vdW-DF2": {"program": "VASP, shifted towards our DFT code", "charge": -2, "energy_eV": 2.44}, "agreement": {"on_the_sign": "they agree", "spread_eV": 0.32, "spread_as_percent_of_the_mean_size": 12}}, "explaining_quantities": {"about": "These are for the first supercell, and the charges that came out stable, except those whose energy is only an estimate. Each functional relaxes from the last one's structure, and stops once it's predicted to gain under 8 meV more (16 in r²SCAN, after its first step), so distances may be a few hundredths of an Å off its own minimum, or still the last one's. One k-point can split bonds that should be equal, by as much as 6% for a soft centre in a narrow gap, and so a splitting of that size doesn't show a real distortion. A guest's move off its site may be false too. Orbitals are Kohn–Sham ones at the supercell's one k-point, which misses the band edges, and count from that functional's own valence-band top with no correction for the cell's charge, so they aren't transition levels. The nearest atoms needn't all be bonded.", "host_band_edges_on_r²SCAN's_structure_with_the_mean_potentials_aligned": {"r²SCAN": {"valence_band_top_eV": 0.0, "conduction_band_bottom_eV": 2.61}, "HSE06": {"valence_band_top_eV": -0.48, "conduction_band_bottom_eV": 2.66}}, "host_static_permittivity_in_r²SCAN_principal_values": [9.8, 9.8, 10.4], "r²SCAN": {"moments_and_shares": "within VASP's atomic spheres", "nearest_atoms_of_the_replaced_atom_Å": {"C": [1.89, 1.89, 1.89, 1.89]}, "by_charge": {"-1": {"nearest_atoms_Å": {"C": [1.84, 1.85, 1.86, 2.19]}, "guest_off_its_site_Å": 0.18, "largest_move_of_a_host_atom_Å": 0.13, "percent_of_the_trapped_carrier_on_the_guest": 8}, "-2": {"no_atom_moved_in_this_functional": true, "nearest_atoms_Å": {"C": [1.88, 1.89, 1.9, 1.9]}, "guest_off_its_site_Å": 0.01, "largest_move_of_a_host_atom_Å": 0.05, "the_cell's_moment_μB": 0, "highest_filled_orbital": {"eV": 0.29, "percent_on_the_guest": 6}, "lowest_empty_orbital": {"eV": 3.07, "percent_on_the_guest": 0}}}}, "HSE06": {"moments_and_shares": "Hirshfeld's and Voronoi's, in our DFT code", "nearest_atoms_of_the_replaced_atom_Å": {"C": [1.89, 1.89, 1.89, 1.89]}, "by_charge": {"0": {"nearest_atoms_Å": {"C": [1.76, 1.81, 2.04, 2.15]}, "guest_off_its_site_Å": 0.19, "largest_move_of_a_host_atom_Å": 0.11, "the_cell's_moment_μB": 2, "moment_on_the_guest_μB": 0.12, "highest_filled_orbital": {"eV": -0.09, "percent_on_the_guest": 1}, "lowest_empty_orbital": {"eV": 0.64, "percent_on_the_guest": 9}}, "-1": {"nearest_atoms_Å": {"C": [1.81, 1.82, 1.83, 2.27]}, "guest_off_its_site_Å": 0.23, "largest_move_of_a_host_atom_Å": 0.16, "the_cell's_moment_μB": 1, "moment_on_the_guest_μB": 0.05, "highest_filled_orbital": {"eV": 0.03, "percent_on_the_guest": 2}, "lowest_empty_orbital": {"eV": 1.46, "percent_on_the_guest": 8}}, "-2": {"no_atom_moved_in_this_functional": true, "nearest_atoms_Å": {"C": [1.88, 1.89, 1.9, 1.9]}, "guest_off_its_site_Å": 0.01, "largest_move_of_a_host_atom_Å": 0.05, "the_cell's_moment_μB": 0, "highest_filled_orbital": {"eV": 0.26, "percent_on_the_guest": 5}, "lowest_empty_orbital": {"eV": 3.61, "percent_on_the_guest": 0}}}}, "DD-RSH-CAM": {"moments_and_shares": "Hirshfeld's and Voronoi's, in our DFT code", "nearest_atoms_of_the_replaced_atom_Å": {"C": [1.89, 1.89, 1.89, 1.89]}, "by_charge": {"0": {"is_settled": false, "nearest_atoms_Å": {"C": [1.77, 1.79, 1.83, 2.46]}, "guest_off_its_site_Å": 0.34, "largest_move_of_a_host_atom_Å": 0.24, "the_cell's_moment_μB": 0, "highest_filled_orbital": {"eV": -0.14, "percent_on_the_guest": 3}, "lowest_empty_orbital": {"eV": 1.01, "percent_on_the_guest": 4}}, "-1": {"is_settled": false, "nearest_atoms_Å": {"C": [1.81, 1.82, 1.82, 2.32]}, "guest_off_its_site_Å": 0.26, "largest_move_of_a_host_atom_Å": 0.17, "the_cell's_moment_μB": 1, "moment_on_the_guest_μB": 0.05, "highest_filled_orbital": {"eV": 0.03, "percent_on_the_guest": 2}, "lowest_empty_orbital": {"eV": 1.87, "percent_on_the_guest": 8}}, "-2": {"is_settled": false, "no_atom_moved_in_this_functional": true, "nearest_atoms_Å": {"C": [1.88, 1.89, 1.9, 1.9]}, "guest_off_its_site_Å": 0.01, "largest_move_of_a_host_atom_Å": 0.05, "the_cell's_moment_μB": 0, "highest_filled_orbital": {"eV": 0.26, "percent_on_the_guest": 5}, "lowest_empty_orbital": {"eV": 3.82, "percent_on_the_guest": 0}}}}}, "structure": {"host": {"relaxed_in": "r²SCAN", "relaxed_by": "our DFT code", "cell": {"a": 3.078, "c": 10.077}, "sites": [["Si", "2a", 0, 0, 0], ["Si", "2b", "1/3", "2/3", 0.2501], ["C", "2a", 0, 0, 0.1874], ["C", "2b", "1/3", "2/3", 0.4381]], "starting_structure": "a calculated one from the Alexandria database"}, "defect_in_r²SCAN": {"supercell_vectors_Å": [[0.0, 0.0, 10.077], [9.233, 5.331, 0.0], [0.0, 10.662, 0.0]], "the_16_nearest_atoms_from_the_guest_by_charge_Å": {"-1": [["C", 1.54, 0.72, -0.7], ["C", -0.01, -0.17, 1.84], ["C", -1.57, 0.72, -0.71], ["C", -0.02, -2.06, -0.74], ["Si", 1.52, 2.47, -0.08], ["Si", -1.55, 2.47, -0.08], ["Si", 1.5, 0.71, 2.44], ["Si", -1.52, 0.71, 2.44], ["Si", 3.03, -0.15, -0.07], ["Si", 1.52, 0.73, -2.55], ["Si", -3.06, -0.15, -0.07], ["Si", -1.55, 0.73, -2.55], ["Si", -0.01, -1.91, 2.44], ["Si", 1.54, -2.81, -0.05], ["Si", -1.56, -2.82, -0.06], ["Si", -0.01, -1.93, -2.59]], "-2": [["C", -1.53, 0.89, -0.63], ["C", 0.01, -1.78, -0.63], ["C", 1.55, 0.89, -0.63], ["C", 0.01, 0.0, 1.9], ["Si", -3.03, 0.02, -0.02], ["Si", -1.5, 0.87, 2.49], ["Si", -1.53, 2.62, -0.02], ["Si", -1.5, -2.64, -0.02], ["Si", 0.01, -1.74, 2.49], ["Si", -1.52, 0.88, -2.47], ["Si", 1.51, 0.87, 2.49], ["Si", 1.54, 2.62, -0.02], ["Si", 0.01, -1.77, -2.47], ["Si", 1.51, -2.64, -0.02], ["Si", 3.04, 0.02, -0.02], ["Si", 1.54, 0.88, -2.47]]}}}, "notes": {"on all the methods": ["Charges from +2 to −2 were calculated, in a supercell of 96 atoms whose images lie 10.1 Å apart. There, at one mean-value k-point, away from Γ, VASP relaxed 52 defect structures with PBEsol, and then, with r²SCAN, the best at each charge that the defect held. A relaxation stops, often at its first step in the second functional, once it is predicted to gain under 4 meV more in the first or 8 meV in the second (16 after its first step), and that gain is counted. One that runs out of steps may have up to 50 meV left. The size correction (after Kumagai and Oba) uses a static permittivity of 9.8 to 10.4 by axis. Of the structures in PBEsol, 12 began from random distortions on the reported site, at charges of 0, −1 and −2. Where PBEsol left other forms near the best there, the lowest few were relaxed in r²SCAN too. That stage found no clearly lower state that is counted. Each of two sites of Si had its own search through the charges. The numbers here are for the site Si2, on which the defect costs least in PBEsol at a charge of −2.", "An element's sites are numbered in the order in which the structure lists them.", "Every value leaves out spin–orbit coupling, which in r²SCAN hardly changes the host's gap.", "The host was relaxed with its symmetry kept. On a coarser k-mesh that both codes took, VASP's gap with the supercell's PAW files differs from our DFT code's in HSE06 by +0.004 eV (+0.1%), and in DD-RSH-CAM by +0.027 eV (+0.8%).", "DD-RSH-CAM's share of exact exchange comes from the electronic permittivity in r²SCAN, and wasn't made self-consistent. Fitted to the screening in the random-phase approximation on r²SCAN's bands, its inverse range is 1.45 Å⁻¹.", "The search can still miss a lower structure. In 91 settled defects of a random sample, twelve further random starting structures at each charge that they held lowered the least energy at some Fermi level by over 0.1 eV in 11, in r²SCAN's first supercell. The median of those falls was 0.4 eV (17% of the gap), and the largest 1.9 eV. Counting unstable charges too, 27 of 424 states fell by over 0.1 eV. This record's values include no such further random structures.", "To scale any error here, 0.1 eV is 3.2% of this crystal's gap in HSE06. The tests and other runs of ours that the methods' notes cite mostly used earlier builds of the programs."], "on r²SCAN": ["Aligned by the mean electrostatic potential, HSE06's valence-band top lies 0.48 eV below r²SCAN's, and its conduction-band bottom 0.05 eV above r²SCAN's, whose gap is 2.61 eV with the supercell's settings. Unless it is said below, a deep level stays put while those edges move, so its depth changes by that edge's shift.", "With r²SCAN, VASP also relaxed the states that are stable or nearly so in a larger supercell, of 184 atoms whose images lie 13.0 Å apart, and corrected them likewise. That changed their energies by +0.04 eV at −1 with the hole trapped, +0.03 eV at −1 with the hole trapped in another way and −0.03 eV at −2. The results include those changes, while the structures and the relaxation that follows a capture are the first cell's. Any other charge takes the change of the nearest one that was repeated without a trapped carrier. Counting from the valence-band top, the first cell alone gave (0/−1) not settled; (−1/−2) at 1.30 eV.", "The level (0/−1) isn't given: a further hole may well be held like the one before it, but this method can't show how deeply. At the level (−1/−2) the hole is localised on a single C (one with 1 Be and 3 Si neighbours). Its energy is taken from the orbital that it empties, in the distorted cell with that orbital filled, since r²SCAN would spread it out, and moves with the valence-band top from r²SCAN to HSE06. It isn't known whether the defect can turn positive.", "At a charge of −2, it has 4 C at 1.89 Å, where Si had 4 C at 1.89 Å. At a charge of −1 the defect has the localised hole. 41% of its orbital is on one C, with 8% on one Be nearby. The C's 3 bonds to Si, of 1.84 Å, lengthen by 0.02 Å, and its bond to Be, of 1.89 Å, lengthens by 0.30 Å.", "The following capture's numbers are only for information, and aren't settled, since the carrier is loosely trapped, and in an earlier test in GaN such a one's emission came out 0.8 eV too low, or 23% of its gap. At a charge of −1 the defect can capture an electron from the conduction-band bottom, which frees 1.90 eV. The atoms then move, by 0.9 amu^½ Å in mass-weighted distance, and give 0.50 eV to phonons, so the emission peaks at 1.40 eV. Of that relaxation, 0.09 eV is the correction for the cell's size, mostly for the ions' polarisation beyond it. The motion and its forces are only those within the cell. By the forces that set off that motion, the phonons' mean energy is 74 meV, and so the Huang–Rhys factor is 6.7. That makes the band 0.45 eV wide at half its height in the cold, and 0.48 eV at 300 K. The two states' parabolas cross 1.00 eV up, which is the classical barrier to capture without light. Any error in HSE06's gap passes into these energies.", "The levels on the other site are only for information, and are from r²SCAN's energies in the first supercell, counted from HSE06's valence-band top. On Si1 it costs 0.07 eV more in mid-gap, and has (0/−1) not settled; (−1/−2) at 1.37 eV. So a lower state on another site may have been missed.", "These further numbers aren't settled. A state at a charge of 0 isn't counted, since this method can't put a further, loosely held hole on the same footing as the trapped first one. If it is counted, then by r²SCAN's own states, at +2, +1, 0, −1 and −2, without the trapped one, (0/−1) lies 0.26 eV above the valence-band top. A carrier in a wide orbital is counted from its band edge there, and moves with it from r²SCAN to HSE06. The energy of so spread a hole depends on the cell. At its one k-point, the perfect crystal's highest filled level lies 0.13 eV below the valence-band top.", "These numbers aren't settled, and are only for information. With the Fermi level at the valence-band top, the formation energy came out at 4.35 eV or less at a charge of 0. A bound isn't a run's energy, but that of the next charge with a weakly bound carrier added.", "With the Fermi level less than 0.27 eV below the conduction-band bottom its energy is below zero, so it would form until it had pushed the Fermi level back.", "In GaN, two holes that spread as far over their neighbours as this one still came out about 0.2 eV too deep, or 6% of its gap, in the larger supercell. HSE06 often makes so wide a gap too narrow, by a few tenths of an eV or, in the widest, by over 2 eV, so levels may lie further from one edge or both than is given, and one just inside the true gap may be missed. The edges' error also passes into the formation energies of charged states, and of those with a shallow or localised carrier.", "The chemical potentials rest on energies at 0 K in r²SCAN, by our DFT code, of the elements, the host and any competing phases, each relaxed within its symmetry and searched for lower magnetic states in small cells. Those phases were picked from lists of known and predicted crystals by earlier calculations and learned potentials' estimates, so one may have been missed. Unmeasured cells that seem to be only the host with a little of the guest weren't counted.", "Only the nearest neighbours are listed, so longer bonds may be left out."], "on HSE06": ["Our DFT code then relaxed the perfect cell and eight of the defect's structures in HSE06, on the same lattice. The perfect cell's atoms hardly moved. The valence-band top and the gap of 3.14 eV are HSE06's by our DFT code for the crystal's own cell, whose atoms were relaxed likewise, but on a k-mesh and with its symmetry kept. That hardly changed the gap.", "A carrier that is widely spread in r²SCAN isn't shown to be localised in the hybrid. In so small a cell such a hole's exchange with itself and the size correction tend to make its level too deep, and it may really be shallow.", "At each structure's end our DFT code searched for a lower electronic state, with the net spin free. The atoms were held in that search, so it can miss a state that is lower only once they have moved. For the states that count it found none more than 0.03 eV lower.", "At a charge of 0 the defect was also relaxed from this hybrid's state at a charge of −1, with a further hole put on another C nearby, which gave the state that counts, whose gain on relaxing is from there. It takes the larger supercell's change at −1, whatever is said of its own charge.", "With r²SCAN, VASP also relaxed the states that are stable or nearly so in a larger supercell, of 184 atoms whose images lie 13.0 Å apart, and corrected them likewise. That changed their energies by +0.03 eV at −1 and −0.03 eV at −2. HSE06 wasn't run in that cell, and its energies at those charges are given the same changes. Any other charge takes the change of the nearest one that was repeated without a trapped carrier. Where its own hole is spread and not trapped, that state takes the change of the one without it.", "As the Fermi level rises through the gap, the defect's charge goes from 0 to −1, then −2. (0/−1) lies 0.36 eV above the valence-band top and 2.78 eV below the conduction-band bottom. (−1/−2) lies 1.13 eV above the valence-band top and 2.01 eV below the conduction-band bottom. No positive state was found to be stable in the gap (though the crossing (+1/0) lies only 0.13 eV inside the valence band).", "Counting from the valence-band top, the study from r²SCAN's energies, in the same gap, has (0/−1) not settled; (−1/−2) at 1.24 eV. That study's energy at a charge of −1 isn't plain r²SCAN's, whose self-interaction tends to spread a carrier. The trapped hole's energy is taken from its orbital, as calculated in the same structure without that carrier.", "At a charge of −2, it has 4 C at 1.89 Å, where Si had 4 C at 1.89 Å. At a charge of −1, with one unpaired electron and 45% of the atoms' spin on one C, it has 3 C at 1.82 Å, where Si had 4 C at 1.89 Å (of which 1 C is now 2.27 Å away). At a charge of 0, with two unpaired electrons and 39% of the atoms' spin on two C, it has 4 C at 1.76 to 2.15 Å, where Si had 4 C at 1.89 Å.", "The defect's own relaxation in HSE06 gained 0.03 eV at +1, 1.07 eV at 0, 0.13 eV at −1 and 0.00 eV at −2. With self-interaction taken out, the study in r²SCAN traps a hole 1.24 eV from the valence-band top, at a charge of −1. Methods can differ by half an eV or more on such a carrier, even on one structure.", "At a charge of −1 the defect can capture an electron from the conduction-band bottom, which frees 2.01 eV. The atoms then move, by 1.1 amu^½ Å in mass-weighted distance, and give 0.67 eV to phonons, so the emission peaks at 1.34 eV. Of that relaxation, 0.09 eV is the correction for the cell's size, mostly for the ions' polarisation beyond it. The motion and its forces are only those within the cell. By the forces that set off that motion, the phonons' mean energy is 71 meV, and so the Huang–Rhys factor is 9.4. That makes the band 0.51 eV wide at half its height in the cold, and 0.55 eV at 300 K. The two states' parabolas cross 0.67 eV up, which is the classical barrier to capture without light. Any error in HSE06's gap passes into these energies. Stiff modes rule the phonons' mean energy, so the Huang–Rhys factor is a lower bound. This hybrid's light, as it's calculated here, wasn't checked against measurement.", "The levels on the other site are only for information, and are from r²SCAN's energies in the first supercell, counted from HSE06's valence-band top. On Si1 it costs 0.07 eV more in mid-gap, and has (0/−1) not settled; (−1/−2) at 1.37 eV. So a lower state on another site may have been missed.", "These further numbers aren't settled. Another state at a charge of 0 isn't counted, since a carrier has a wide orbital, which in so small a cell gains too much by exchange with itself. A state at a charge of +2 isn't counted, since a carrier is held only weakly or loosely, and a distortion that wasn't calculated might trap it. If they are counted, then by HSE06's own states, at +2, +1, 0, −1 and −2, (0/−1) lies 0.40 eV above the valence-band top, and the uncounted state at a charge of +2 misses being stable by 0.67 eV. The energy of so spread a hole depends on the cell. At its one k-point, the perfect crystal's highest filled level lies 0.14 eV below the valence-band top, and the hole gains up to 0.13 eV by exchange with itself.", "HSE06 often makes so wide a gap too narrow, by a few tenths of an eV or, in the widest, by over 2 eV, so levels may lie further from one edge or both than is given, and one just inside the true gap may be missed.", "The search can miss holes that are trapped on separate anions, and the hybrid was given a further start for them only where its notes say so, on one choice of atoms. So a state with several holes may lie lower than any here, by some tenths of an eV or more, which would move or add levels on the valence band's side.", "A further hole began with its spin parallel to the others. ", "Only the nearest neighbours are listed, so longer bonds may be left out."], "on DD-RSH-CAM": ["Our DFT code then relaxed the perfect cell and seven of the defect's structures in DD-RSH-CAM, on the same lattice. The perfect cell's atoms hardly moved. The valence-band top and the gap of 3.34 eV are DD-RSH-CAM's by our DFT code for the crystal's own cell, whose atoms were relaxed likewise, but on a k-mesh and with its symmetry kept. That hardly changed the gap. DD-RSH-CAM's share of exact exchange falls from 100% at short range to 15% at long range, which is the inverse of the crystal's electronic permittivity, and is half way between at 0.3 Å.", "At each structure's end our DFT code searched for a lower electronic state, with the net spin free. The atoms were held in that search, so it can miss a state that is lower only once they have moved. For the states that count it found none more than 0.03 eV lower.", "With r²SCAN, VASP also relaxed the states that are stable or nearly so in a larger supercell, of 184 atoms whose images lie 13.0 Å apart, and corrected them likewise. That changed their energies by +0.03 eV at −1 and −0.03 eV at −2. DD-RSH-CAM wasn't run in that cell, and its energies at those charges are given the same changes. Any other charge takes the change of the nearest one that was repeated without a trapped carrier. Where its own hole is spread and not trapped, that state takes the change of the one without it.", "Its levels in DD-RSH-CAM aren't settled, since at a charge of 0 a carrier has a wide orbital, which in so small a cell gains up to 0.3 eV too much by exchange with itself.", "Counting from the valence-band top, the study from r²SCAN's energies, in HSE06's gap of 3.1 eV, has (0/−1) not settled; (−1/−2) at 1.24 eV. That puts (−1/−2) 1.90 eV below HSE06's conduction-band bottom. That study's energy at a charge of −1 isn't plain r²SCAN's, whose self-interaction tends to spread a carrier. The trapped hole's energy is taken from its orbital, as calculated in the same structure without that carrier.", "These further numbers aren't settled. A state at a charge of +2 isn't counted, since a carrier is held only weakly or loosely, and a distortion that wasn't calculated might trap it. If it is counted, then by DD-RSH-CAM's own states, at +2, +1, 0, −1 and −2, (0/−1) lies 0.57 eV above the valence-band top, (−1/−2) lies 1.31 eV above the valence-band top and the uncounted state at a charge of +2 misses being stable by 0.38 eV. The energy of so spread a hole depends on the cell. At its one k-point, the perfect crystal's highest filled level lies 0.14 eV below the valence-band top, and the hole gains up to 0.27 eV by exchange with itself."]}, "run_times": ["HSE06 single point, with a search for lower states, in our DFT code (96 atoms): 147 s on 8 vCPUs (AMD EPYC).", "HSE06 relaxation, with a search for lower states, in our DFT code, 7 runs (96 atoms): 65 to 1,130 s each on 8 vCPUs (AMD EPYC, Intel Xeon).", "HSE06 band edges of the host in our DFT code, 2 runs (8 atoms): 6 to 9 s each on 16 vCPUs (AMD EPYC).", "HSE06 relaxation of the host's own cell in our DFT code (8 atoms): 11 s on 8 vCPUs (AMD EPYC).", "HSE06 relaxation, with a search for lower states, in our DFT code, 2 runs (96 atoms): 20 to 29 s each on one H200.", "DD-RSH-CAM single point, with a search for lower states, in our DFT code (96 atoms): 237 s on 8 vCPUs (AMD EPYC).", "DD-RSH-CAM relaxation, with a search for lower states, in our DFT code, 5 runs (96 atoms): 75 to 4,297 s each on 8 vCPUs (AMD EPYC, Intel Xeon).", "DD-RSH-CAM band edges of the host in our DFT code, 2 runs (8 atoms): 7 to 9 s each on 16 vCPUs (AMD EPYC).", "DD-RSH-CAM relaxation of the host's own cell in our DFT code (8 atoms): 19 s on 8 vCPUs (AMD EPYC).", "DD-RSH-CAM relaxation, with a search for lower states, in our DFT code, 3 runs (96 atoms): 33 to 57 s each on one H200.", "HSE06 single point, with a search for lower states, in our DFT code (96 atoms): 8 s on one H200.", "HSE06 single point of a reference in our DFT code, 2 runs (2 atoms): 7 to 13 s each on 8 vCPUs (AMD EPYC).", "r²SCAN single point, with a search for lower states, in our DFT code, 3 runs (96 atoms): 36 to 138 s each on 8 vCPUs (AMD EPYC, Intel Xeon).", "r²SCAN single point of a reference in our DFT code, 2 runs (2 atoms): 2 to 4 s each on 8 vCPUs (AMD EPYC)."]}